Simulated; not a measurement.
{"material": "amorphous Al₇₇Ge₁₃B₁₀ oxide", "nominal_atomic_percent": {"Al": 30.02, "B": 3.9, "Ge": 5.07, "O": 61.01}, "how_its_cells_were_made": "The learned potential PET-MAD-S 1.6 cooled 6 melts of about 100 atoms (starting temperature 3100 to 3500 K) at 84 to 98 K/ps, with its pressure corrected to DFT's, to 45% of their starting temperature, and then to 300 K in a few ps. VASP, in r²SCAN+rVV10 without spin, then relaxed each glass's atoms and volume at 0 K. Springs kept the hot anions from pairing. So fast a quench leaves more disorder than a real glass has, and the composition may really crystallise or unmix.", "cells": 6, "density": {"method": "The volume that VASP's r²SCAN+rVV10 gave after the learned potential's quench.", "known_error": "It was 4% from the measured density (root mean square) in 45 oxide glasses and dense films.", "g_per_cm3": 3.41}, "thermal_conductivity": {"method": "Calculated by the harmonic theory of Allen and Feldman, in r²SCAN+rVV10 without spin, by our plane-wave PAW DFT code. That relaxed each cell's atoms again at its volume, to 0.003 eV/Å, and found its force constants by perturbation theory, at 500 eV and Γ. They were interpolated to 4×4×4 wavevectors, with the long-ranged forces of the Born charges. A mode's diffusivity sums its couplings to the others by the heat flux, and we gave that sum's delta function a Gaussian's standard deviation of 1.5 to 1.6 meV, which is four spacings of the lower half of the modes. The modes have Bose–Einstein statistics, and the structure is frozen at every temperature. Anharmonicity, the long free paths of sound waves, any electrons' heat and a film's interfaces are left out.", "known_error": "It usually reads low, and it failed its check on films. For about 55 bulk oxide glasses at room temperature, it gave a median 0.8 of the measured value, and 0.65 to 1.1 for eight in ten. About a quarter of those were measured as diffusivities, which we multiplied by our own heat capacities. For 19 oxide and nitride films the median was 0.8 too, but that range was 0.5 to 1.6, and it predicted the changes between one laboratory's films no better than assuming none. In–Zn and In–Ga–Zn oxides read 0.45 to 0.75, and no oxide of Hf or Zr could be checked. Other temperatures are nearly unchecked, and the cold values can be much lower still, as Si₃N₄'s was at 100 K.", "numerical_tests": "In tests on three to fourteen oxide cells each, other k-points, a higher cutoff or HSE06 moved the value at 300 K by under 2%. Twice the atoms moved Al₂O₃'s by 2%, and SiO₂'s by −1 ± 8%. VASP's force constants, with our own sum, agreed within 3% in two cells.", "cautions": ["Some of these results are doubtful; see the notes after them."], "at_300_k_w_per_m_k": 1.28, "its_standard_error_over_the_cells": 0.02, "by_cell_at_300_k_w_per_m_k": {"1": 1.33, "2": 1.3, "3": 1.31, "4": 1.35, "5": 1.21, "6": 1.21}, "thermal_diffusivity_at_300_k_mm2_per_s": 0.522, "by_temperature_w_per_m_k": {"100 K": 0.504, "150 K": 0.788, "200 K": 1.01, "250 K": 1.17, "300 K": 1.28, "400 K": 1.44, "500 K": 1.53, "600 K": 1.58}, "notes_on_the_results": {"cautions": ["In cells 1 and 2, halving or doubling the Gaussian changes the value at 100 K by 10 to 11%."]}}, "minimum_thermal_conductivity": {"method": "Cahill and Pohl's formula, for comparison, with the speeds of sound from Voigt's averages of VASP's r²SCAN+rVV10 elastic constants. For those a learned potential proposed how the ions follow a strain.", "known_error": "For about 75 oxides and nitrides, the value at 300 K was a median 1.0 times the measured one, and 0.7 to 1.6 for eight in ten. Such cells' Young's moduli average about a fifth under the measured ones, so the speeds are probably a tenth low.", "longitudinal_and_transverse_speeds_km_per_s": [7.38, 4.08], "at_300_k_w_per_m_k": 1.4, "at_high_temperature_w_per_m_k": 1.8}, "thermodynamics": {"method": "Our harmonic sums over the same r²SCAN+rVV10 modes of our DFT code, at constant volume.", "known_error": "They weren't checked against measurements. They leave out anharmonicity, expansion, the glass transition and the configurational entropy.", "heat_capacity_j_per_g_k": {"100 K": 0.211, "150 K": 0.371, "200 K": 0.512, "250 K": 0.628, "300 K": 0.722, "400 K": 0.853, "500 K": 0.934, "600 K": 0.987}, "vibrational_entropy_at_300_k_j_per_k_and_mole_of_atoms": 13.2, "zero_point_energy_mev_per_atom": 93.8}, "vibrations": {"method": "Our sums over the same harmonic r²SCAN+rVV10 modes and Allen–Feldman diffusivities of our DFT code, with the cells pooled. A participation ratio is 1 where all atoms share a mode's energy equally.", "known_error": "They weren't checked against measurements. In four cells of various glasses, VASP's wavenumbers agreed within about 5 cm⁻¹ (root mean square). So small a cell describes the lowest band poorly, and overstates a localised mode's participation ratio.", "columns": ["per cent of the modes", "their mean diffusivity in mm²/s", "per cent of the conductivity at 300 K", "their mean participation ratio at Γ", "per cent of the infrared intensity at Γ, by the Born charges of every cell"], "by_wavenumber_per_cm": {"0 to 100": [2.5, 1.246, 9.4, 0.27, 0.4], "100 to 200": [10.7, 0.69, 21.4, 0.42, 2.1], "200 to 300": [14.5, 0.591, 23.0, 0.47, 5.1], "300 to 400": [14.2, 0.534, 18.3, 0.48, 9.3], "400 to 500": [11.7, 0.462, 11.2, 0.46, 10.0], "500 to 600": [10.9, 0.379, 7.3, 0.41, 14.2], "600 to 700": [10.9, 0.298, 4.7, 0.35, 18.5], "700 to 800": [9.1, 0.247, 2.6, 0.27, 15.8], "800 to 900": [7.3, 0.25, 1.6, 0.19, 9.7], "900 to 1000": [4.4, 0.181, 0.6, 0.11, 4.4], "1000 to 1100": [1.5, 0.049, 0.0, 0.04, 2.0], "1100 to 1200": [0.4, 0.064, 0.0, 0.02, 1.2], "1200 to 1300": [0.8, 0.053, 0.0, 0.02, 3.2], "1300 to 1400": [0.3, 0.031, 0.0, 0.02, 1.0], "1400 to 1500": [0.6, 0.044, 0.0, 0.02, 2.7], "1500 to 1600": [0.1, 0.018, 0.0, 0.02, 0.5]}}, "dielectric_response": {"method": "Perturbation theory in r²SCAN+rVV10 by our DFT code, on a shifted 2×2×2 mesh, with the ions' part from the harmonic modes at Γ. One soft mode can dominate that part in a cell, so these are medians over every cell.", "known_error": "These weren't themselves checked against measurements. In 356 oxide cells both constants were a median 2% above those of a method in VASP, whose static constant erred by about 25% against measured oxides. That one was 1.6 to 1.8 times too high for five of nine films with much La or Zr, and only 0.4 to 0.6 of the four highest measured constants, those of Nb₂O₅, SrTa₂O₆, LaLuO₃ and a bismuth borate.", "electronic_dielectric_constant": 2.9, "static_dielectric_constant": 8.83, "mean_born_charges_e": {"Al": 2.83, "B": 2.24, "Ge": 3.48, "O": -1.83}}, "run_times": ["r²SCAN+rVV10 relaxation, perturbation theory with a field and Allen–Feldman sums in our DFT code, 6 runs (100 atoms): 333 to 437 s each on 16 vCPUs (AMD EPYC)."]}